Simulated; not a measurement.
{"formula": "K3Li2PtF9", "space_group": "P-3m1", "property": "orbital make-up of the electronic states", "method": {"name": "r²SCAN, with Löwdin's projections of the states", "program": "our DFT code", "known_error": "In our tests on 61 crystals, our DFT code and VASP agreed within 0.05 eV on a centre and 1 point on a share nine times in ten, but another choice of orbitals often changes a share by 10 to 60% of itself, and typically moves a centre by 0.1 eV, or by 0.3 for an early metal's d and 0.7 for a metal's p."}, "notes": ["Our DFT code projects the states on free atoms' orbitals, made orthogonal by Löwdin's method, and our own script averages over energy, so counts and shares are approximate.", "A shell's centre is the mean energy of the middle 80% of its filled states, over all its element's atoms, and its marks are the means around their 10% and 90% points. Its count includes its share of the bonds, so a formally empty shell has one too.", "What a shell has below the lowest energy that is counted, as in the 2s bands of N, O and F, is left out, so its count can be short.", "Energies are from the valence-band top, and states are counted down to −12 eV, or −17 for K 3p. A shell may have gaps between its marks, so its centre is a mean and needn't be a level. Weight in a distant band can pull a mark far out, and the centre too.", "The shares of the highest filled and the lowest empty state are means over any states that are degenerate with them. Those within 0.3 eV can differ, since a flatter band nearby can outweigh that state.", "The rest of the states lies in shells that aren't named, such as most elements' outer s, or in no orbital, as between the atoms. Most metals' empty p shells aren't projected on, so their neighbours' counts and shares take in part of that weight.", "These states are calculated without spin–orbit coupling, which would split Pt 5d.", "The remaining notes are on the crystal's structure and ground state.", "In our tests on compounds of Rh, Ir, Pd, Pt or Au with oxygen or a halogen, the gap in r²SCAN was typically 30 to 50% narrower than HSE06's, which may itself be too wide.", "With spin–orbit coupling a gap in r²SCAN is usually too narrow, so it needn't be nearer the real one than the gap without."], "values": {"filled_shells": {"K 3p": {"electrons_per_atom": 6.0, "centre_eV": -10.25, "lower_mark_eV": -10.4, "upper_mark_eV": -10.0}, "Pt 5d": {"electrons_per_atom": 7.4, "centre_eV": -3.17, "lower_mark_eV": -6.2, "upper_mark_eV": -0.1}, "F 2p": {"electrons_per_atom": 5.7, "centre_eV": -2.31, "lower_mark_eV": -5.2, "upper_mark_eV": -0.3}}, "shares_within_0.3_eV_of_the_valence_band_top_percent": {"F 2p": 66, "Pt 5d": 32, "the rest": 1}, "shares_within_0.3_eV_of_the_conduction_band_bottom_percent": {"Pt 5d": 55, "F 2p": 39, "the rest": 6}, "shares_of_the_highest_filled_state_percent": {"F 2p": 100}, "shares_of_the_lowest_empty_state_percent": {"Pt 5d": 56, "F 2p": 36, "the rest": 8}}, "structure": {"cell": {"a": 5.712, "c": 7.211}, "sites": [["K", "1a", 0, 0, 0], ["K", "2d", "1/3", "2/3", 0.2963], ["Li", "2d", "1/3", "2/3", 0.8898], ["Pt", "1b", 0, 0, 0.5], ["F", "3e", 0.5, 0, 0], ["F", "6i", 0.1608, 0.8392, 0.6549]], "relaxed_in": "r²SCAN", "starting_structure": "a calculated one from the Alexandria database"}, "ground_state": {"method": "r²SCAN", "program": "our DFT code", "energy_above_hull_meV_per_atom": 22, "magnetic_order": "none"}, "notes_on_the_results": {"notes": ["The highest energy at which K 3p holds most of the states is −10.01 eV, and the next band begins 3.60 eV above that."]}, "run_times": {"this_property": ["Our DFT code, r²SCAN single point with density of states (15 atoms, 100 k-points, 968-point k-mesh for the density of states): 13 s on 16 vCPUs (Intel Xeon)."]}}